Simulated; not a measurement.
{"series": "Reduction of W(VI) with 3 × fluoride, at a net charge of q, to W(V), with a proton for each electron", "what_changes": "the net charge q, by protons", "about": "These values are gathered from the members' own records, and the series may have further members that aren't given here. A pair of members is compared in the methods that have both. The methods disagree on it if two put it in opposite orders, each by more than any stated margin, and it's otherwise too close to tell if one is within that margin. Signs are counted likewise. A percentage is null where the mean size is within the margin. Agreement between methods doesn't show that they're right.", "quantities": [{"quantity": "standard potential against the hydrogen electrode, in V, with 12 outer waters", "methods_and_checks": ["Single points in def2-TZVPD and SMD water, with any CCSD(T) in a local approximation (DLPNO) and near its basis limit, on B3LYP-D4's structures and vibrations of the lowest forms that a learned potential proposed, at 25 °C. Any CCSD(T) has ωB97M-V's outer waters. All methods share their arrangements, which scatter by about 6 kJ/mol a solute, so small differences between members may be chance. Against 76 potentials that were measured, or follow from measured constants, ωB97M-V's values with 12 outer waters were 0.20 V off on average (34% of their mean size), with a mean error of +0.12. The other methods' average misses were: PBE0-D3(BJ) 0.19, r²SCAN-D4 0.31, CCSD(T) 0.08 (on 12). Between like-charged cases that differ only in the ion or the ligand, the 104 changes were off by 35% of their measured mean size, and 96% of the 83 of 0.2 V or more had the right sign. Within one oxidation state, the 46 changes were off by 14% of their measured mean size, and 100% of the 35 of 0.2 V or more had the right sign. The check of ωB97M-V, whose marks were 0.3 V, 50% and 85%, was passed."], "members": [{"member": "q = 0", "note": "[WOF₃(OH)(H₂O)] + H⁺ + e⁻ ⇌ [WOF₃(H₂O)₂].", "ωB97M-V": -0.22, "PBE0-D3(BJ)": -0.44, "r²SCAN-D4": -0.74}, {"member": "q = −1", "note": "[WO₂F₃(H₂O)]⁻ + H⁺ + e⁻ ⇌ [WOF₃(OH)(H₂O)]⁻.", "ωB97M-V": -0.32, "PBE0-D3(BJ)": -0.42, "r²SCAN-D4": -0.71}, {"member": "q = −2", "note": "[WO₂F₃(OH)]²⁻ + H⁺ + e⁻ ⇌ [WOF₃(OH)₂]²⁻.", "ωB97M-V": -0.6, "PBE0-D3(BJ)": -0.73, "r²SCAN-D4": -1.05}], "agreement": {"margin": 0.05, "all methods": {"on_each_member's_sign": {"agree": 3, "disagree": 0}, "on_each_pair's_order": {"agree": 2, "disagree": 0, "too_close_to_tell": 1}}, "PBE0-D3(BJ) against ωB97M-V": {"on_each_member's_sign": {"agree": 3, "disagree": 0}, "on_each_pair's_order": {"agree": 2, "disagree": 0, "too_close_to_tell": 1}, "mean_difference": -0.15, "mean_absolute_difference_as_percent_of_the_mean_size": 39.5, "mean_absolute_difference_in_changes_between_members_as_percent_of_their_mean_size": 31.6}, "r²SCAN-D4 against ωB97M-V": {"on_each_member's_sign": {"agree": 3, "disagree": 0}, "on_each_pair's_order": {"agree": 2, "disagree": 0, "too_close_to_tell": 1}, "mean_difference": -0.453, "mean_absolute_difference_as_percent_of_the_mean_size": 119.3, "mean_absolute_difference_in_changes_between_members_as_percent_of_their_mean_size": 34.2}}}, {"quantity": "standard potential against the hydrogen electrode, in V, with no outer waters", "methods_and_checks": ["Single points in def2-TZVPD and SMD water, with any CCSD(T) in a local approximation (DLPNO) and near its basis limit, on B3LYP-D4's structures and vibrations of the lowest forms that a learned potential proposed, at 25 °C. Each species' form was chosen by ωB97M-V, allowing for outer waters, and so needn't be its lowest without them, or in another method. Against 76 potentials that were measured, or follow from measured constants, ωB97M-V's values with no outer waters were 0.47 V off on average (83% of their mean size), with a mean error of +0.43. The other methods' average misses were: PBE0-D3(BJ) 0.36, r²SCAN-D4 0.27, LC-ωPBE-D3(BJ) 0.44, CCSD(T) 0.29 (on 12). Between like-charged cases that differ only in the ion or the ligand, the 104 changes were off by 29% of their measured mean size, and 99% of the 83 of 0.2 V or more had the right sign. Within one oxidation state, the 46 changes were off by 18% of their measured mean size, and 100% of the 35 of 0.2 V or more had the right sign. The check of ωB97M-V, whose marks were 0.3 V, 50% and 85%, was missed."], "members": [{"member": "q = 0", "note": "[WOF₃(OH)(H₂O)] + H⁺ + e⁻ ⇌ [WOF₃(H₂O)₂].", "ωB97M-V": -0.24, "PBE0-D3(BJ)": -0.36, "r²SCAN-D4": -0.7, "LC-ωPBE-D3(BJ)": -0.18}, {"member": "q = −1", "note": "[WO₂F₃(H₂O)]⁻ + H⁺ + e⁻ ⇌ [WOF₃(OH)(H₂O)]⁻.", "ωB97M-V": -0.41, "PBE0-D3(BJ)": -0.52, "r²SCAN-D4": -0.82, "LC-ωPBE-D3(BJ)": -0.34}, {"member": "q = −2", "note": "[WO₂F₃(OH)]²⁻ + H⁺ + e⁻ ⇌ [WOF₃(OH)₂]²⁻.", "ωB97M-V": -0.47, "PBE0-D3(BJ)": -0.59, "r²SCAN-D4": -0.88, "LC-ωPBE-D3(BJ)": -0.4}], "agreement": {"margin": 0.05, "all methods": {"on_each_member's_sign": {"agree": 3, "disagree": 0}, "on_each_pair's_order": {"agree": 3, "disagree": 0}}, "PBE0-D3(BJ) against ωB97M-V": {"on_each_member's_sign": {"agree": 3, "disagree": 0}, "on_each_pair's_order": {"agree": 3, "disagree": 0}, "mean_difference": -0.117, "mean_absolute_difference_as_percent_of_the_mean_size": 31.3, "mean_absolute_difference_in_changes_between_members_as_percent_of_their_mean_size": 4.3}, "r²SCAN-D4 against ωB97M-V": {"on_each_member's_sign": {"agree": 3, "disagree": 0}, "on_each_pair's_order": {"agree": 3, "disagree": 0}, "mean_difference": -0.427, "mean_absolute_difference_as_percent_of_the_mean_size": 114.3, "mean_absolute_difference_in_changes_between_members_as_percent_of_their_mean_size": 21.7}, "LC-ωPBE-D3(BJ) against ωB97M-V": {"on_each_member's_sign": {"agree": 3, "disagree": 0}, "on_each_pair's_order": {"agree": 3, "disagree": 0}, "mean_difference": 0.0667, "mean_absolute_difference_as_percent_of_the_mean_size": 17.9, "mean_absolute_difference_in_changes_between_members_as_percent_of_their_mean_size": 4.3}}}]}